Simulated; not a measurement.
{"formula": "TiIr2Zn", "space_group": "Fm-3m", "property": "Mössbauer parameters", "of": {"nucleus": "193Ir"}, "method": {"name": "r²SCAN", "program": "dft", "known_error": "In our tests its isomer shifts missed 7 measured ones by 0.12 mm/s on average, of a range of 2.5, but none was in an alloy."}, "notes": ["The parameters are for atoms at rest. They are calculated with harder PAW data than usual. Velocities are for the γ ray of 73 keV.", "The isomer shift is against Ir metal, from the density at the nucleus by a straight line that is fitted to the measured shifts of 7 sites. So few sites make the known error itself unsure, and five of them are complex ions, which we calculated in salts of our own choice.", "The values leave out spin–orbit coupling."], "values": {"sites": {"Ir": {"isomer_shift_mm_per_s": -0.02, "quadrupole_splitting_mm_per_s": 0}}}, "structure": {"cell": {"a": 6.081}, "sites": [["Ti", "4a", 0, 0, 0], ["Ir", "8c", 0.25, 0.25, 0.25], ["Zn", "4b", 0.5, 0.5, 0.5]], "relaxed_in": "r²SCAN", "starting_structure": "a calculated one from the Open Quantum Materials Database"}, "ground_state": {"method": "r²SCAN", "program": "dft", "energy_above_hull_meV_per_atom": 0, "magnetic_order": "none"}, "notes_on_the_results": {"notes": ["By Löwdin's projections, Ir's d orbitals hold 8.18 electrons. These counts move charge from anions to cations, so they compare only between sites with like neighbours, and to about 0.03 electron."]}, "run_times": {"this_property": ["r²SCAN single point with electric field gradients, 2 runs (4 atoms, 800 eV cutoff): 35 s (19×19×19 k-mesh) and 76 s (26×26×26 k-mesh) on 4 vCPUs (AMD EPYC).", "r²SCAN single point (4 atoms, 16×16×16 k-mesh): 11 s on 4 vCPUs (AMD EPYC).", "Together these used 8.1 vCPU-minutes."]}}